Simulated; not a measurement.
{"formula": "NiPd6Sn", "space_group": "P4/mmm", "property": "magnetocrystalline anisotropy and orbital moments", "method": {"name": "r²SCAN with spin–orbit coupling, in the projected form, by second variation, summed by tetrahedra", "program": "dft", "known_error": "On 20 ferromagnetic metals in our tests, given their measured structures and orders, it had the measured easy direction for 16 and the anisotropy constant within a factor of two for 10, but another order can reverse its sign. r²SCAN has no unique form for spins that can tilt. On 60 random magnets with small cells, in the DFT code but with smearing, older PAW data and coarser k-meshes, the spin–orbit part in its multicollinear form, which we trust less, differed from the projected form's by a median of 21%, and had the other sign for 6. In the projected form, second variation came within 10% of self-consistent runs for 56 of the 58 of those that had both."}, "notes": ["In the calculated order, spins are opposed in half of the Ni–Ni pairs at 3.97 Å and in all at 5.62 Å. The real crystal's pattern can be another.", "The anisotropy is for 0 K, and includes the dipolar energy. We haven't tested the orbital moments against measurements.", "The remaining notes are on the crystal's structure and ground state.", "r²SCAN can give a metal moments that are too large, or that the real one lacks, and can choose the wrong order."], "caution": "The crystal's structure or ground state is in some doubt; see the notes after the results.", "structure": {"cell": {"a": 3.971, "c": 7.659}, "sites": [["Ni", "1a", 0, 0, 0], ["Pd", "1c", 0.5, 0.5, 0], ["Pd", "1d", 0.5, 0.5, 0.5], ["Pd", "4i", 0, 0.5, 0.2402], ["Sn", "1b", 0, 0, 0.5]], "relaxed_in": "r²SCAN", "starting_structure": "a calculated one from the Alexandria database"}, "values": {"anisotropy_constant_MJ_per_m3": 0.098, "anisotropy_energy_meV_per_magnetic_atom": 0.074, "easy_axis": "c", "hard_axis": "a", "direction_is_clear_of_the_k_point_error": true, "orbital_moments_μB": {"spins along c": {"Ni": 0.09}, "spins along b": {"Ni": 0.086}}}, "ground_state": {"method": "r²SCAN", "program": "dft", "energy_above_hull_meV_per_atom": 64, "magnetic_order": "antiferromagnetic"}, "notes_on_the_results": {"notes": ["Spin–orbit coupling is added to the collinear state by second variation. In r²SCAN the spin moments within atomic spheres are Ni ±1.28 μB.", "The easiest direction is c. Spins along b cost 0.074 meV per magnetic atom more, and along a, the hardest, 0.113. The barrier between the first two is K = 0.098 MJ/m³, to within about 0.023 from the k-points and how they are summed. The order has less symmetry than the crystal, and this is for the domain whose spins are reversed by the shortest step along b and kept by that along a.", "In meV per magnetic atom, the energy along b less that along c is made of +0.058 from spin–orbit coupling in second variation with smearing, +0.012 from removing the smearing and +0.005 from the dipolar fields between the atoms (without a sample's shape). Half the change in each element's spin–orbit energy is Ni +0.108, Pd −0.025, Sn −0.006. That splits what two elements cause together equally between them, and would add up to the first part if second order were exact.", "Orbital moments are means over a site's atoms, projected on orthogonalised (Löwdin) atomic orbitals, in second variation, and positive where parallel to the atom's spin.", "The dipolar part is summed over the spin density of the run without spin–orbit coupling. It leaves out each atom's field on itself, taking an atom to be all the points that lie nearest to it.", "In its projected form, r²SCAN sees the spin density only along the direction that is being tested, so a tilt of the spins away from that direction has no exchange field.", "The finest k-mesh has 2,000 points. The directions' energies are summed on it by tetrahedra, which have no smearing but converge more slowly with the k-mesh. The density, the spin and orbital moments and the elements' shares have a Gaussian smearing of 0.1 eV. The PAW data and the cutoff, of 528 eV, are the defaults of the DFT code.", "The remaining notes are on the crystal's structure and ground state.", "In its magnetic order, a distortion strains the crystal by up to 0.5% and shifts atoms by up to 0.02 Å, which is averaged out in the structure that is given."]}, "run_times": {"this_property": ["r²SCAN single point (16 atoms, 250 k-points, spin-polarised): 2.2 min on 8 vCPUs (Intel Xeon).", "NumPy and SciPy, dipolar sum over the spin density: 11 s on 8 vCPUs (Intel Xeon).", "r²SCAN single point with force-theorem magnetic anisotropy, continued from the converged state (16 atoms, 250 k-points, 2,000-point k-mesh for the non-self-consistent bands, spin-polarised): 19 min on 8 vCPUs (Intel Xeon).", "Together these used 2.9 vCPU-hours."]}}